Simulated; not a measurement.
{"material": "GaN with Zr on 18.8% of the cation sites and compensating vacancies on 6.25% of the cation sites, stress-free", "series": ["Wurtzites with 9 Zr on cation sites and 3 cation vacancies, in a cell of 48 formula units, stress-free: the host changes", "GaN with 9 X on cation sites and 3 cation vacancies, in a cell of 48 formula units, stress-free: the element X changes", "GaN with 3n Zr on cation sites and n cation vacancies, in a cell of 48 formula units, stress-free: the number n changes"], "method": "Plane-wave PAW DFT in our DFT code, with static nuclei, in a neutral periodic cell of 48 formula units, Ga36Zr9N48. Structures were searched with the learned potential PET-MAD, which also proposed the steps, and relaxed on r²SCAN+rVV10's forces at the k-point (¼, ¼, ¼). Values in r²SCAN, PBEsol and LDA are each relaxed again in that functional, on its own lattice, and HSE06's are single points on the r²SCAN+rVV10 structures. Energies, gaps and charges are taken on four k-points that include Γ, after a search for lower electronic states, which also tries spin in the main method, and in the others if the gap is narrow. A gap is between the last filled and the first empty level there, a defect's included. The smooth cutoff is centred at 570 eV, or 510 eV in HSE06. The cell's size and c/a are free, and it keeps its hexagonal or cubic shape. The cations are in one fixed quasi-random arrangement. Coordinations are Hoppe's effective ones, with their weighted bond lengths. PET-MAD tried each compensating vacancy or guest anion on each site in turn, separately in each stress-free phase. The layered structure is the wurtzite's own cell, relaxed with each column's mean buckling held at zero, so it needn't be a minimum. Rock salt and zinc blende have a quasi-random arrangement of their own. Two cells' levels are lined up by the mean electrostatic potential at their N atoms. There is no vibrational, surface or interface energy.", "known_errors": ["The checks against measurements give mean differences, for r²SCAN+rVV10 unless another method is named. Our marks were set beforehand. A value's is in brackets, and changes between compositions or stresses have to be within 50% of their size, with 80% going the right way.", "The lattice constant a, against AlScN and GaScN films: 0.8% off on 13 values (mark 1%); the changes are 31% off; 9 of 9 go the right way. This met our marks.", "The ratio c/a, against AlScN, AlBN, GaScN and ZnMgO films: 0.9% off on 20 values (mark 1.5%); the changes are 33% off; 12 of 12 go the right way. This met our marks.", "The HSE06 gap, against AlScN, AlBN, AlYN and ZnMgO films: 12% off on 13 values (mark 10%); the changes are 39% off; 7 of 8 go the right way. This missed our marks.", "The dopant's share past which rock salt is lower than wurtzite, against where it first appears in films: 33% off on 4 values (mark 25%). This missed our marks. It's 49% against 35 to 40% in AlScN, 37% against 58% in ZnMgO, and 19% against 30% in AlCrN.", "Other dopants weren't checked, nor the effects of vacancies or strain.", "VASP's r²SCAN+rVV10 differs by 1% on 7 energies (of 339 meV per formula unit on average).", "In undoped crystals, on 33 energies (of 350 meV per formula unit on average), the differences from the RPA are 3% for r²SCAN+rVV10, 5% for r²SCAN, 9% for PBEsol, 6% for LDA and 4% for HSE06.", "A doped cell's stress-free phases are searched twice, the second time harder. So a lower form may remain.", "Another quasi-random arrangement of the dopants changed 36 energies between phases by 5% on average, and 27 meV per formula unit at most."], "doubts": ["Some of these results are doubtful; see the notes after them."], "energy_over_the_wurtzite_phase_meV_per_formula_unit": {"layered hexagonal (held flat)": {"r²SCAN+rVV10": 277.5, "PBEsol": 259.5, "LDA": 267.5, "HSE06": 280.8, "methods_agree_on_the_sign": "yes among these, but the wurtzite phase isn't kept in r²SCAN"}, "rock salt": {"r²SCAN+rVV10": 436.0, "PBEsol": 404.4, "LDA": 404.8, "HSE06": 489.0, "methods_agree_on_the_sign": "yes among these, but the wurtzite phase isn't kept in r²SCAN"}, "zinc blende": {"r²SCAN+rVV10": 44.4, "PBEsol": 44.5, "LDA": 42.1, "HSE06": 57.1, "methods_agree_on_the_sign": "yes among these, but the wurtzite phase isn't kept in r²SCAN"}}, "lowest_of_these": {"r²SCAN+rVV10": "wurtzite", "PBEsol": "wurtzite", "LDA": "wurtzite", "HSE06": "wurtzite"}, "changes": {"from": "GaN, stress-free", "the layered hexagonal (held flat) phase's energy over the wurtzite phase's, in meV per formula unit": {"r²SCAN+rVV10": -212.7, "PBEsol": -208.6, "LDA": -219.5, "HSE06": -208.9, "methods_agree_on_the_sign": "yes among these, but the wurtzite phase isn't kept in r²SCAN"}, "the rock salt phase's energy over the wurtzite phase's, in meV per formula unit": {"r²SCAN+rVV10": -455.3, "PBEsol": -456.1, "LDA": -475.8, "HSE06": -466.1, "methods_agree_on_the_sign": "yes among these, but the wurtzite phase isn't kept in r²SCAN"}, "the zinc blende phase's energy over the wurtzite phase's, in meV per formula unit": {"r²SCAN+rVV10": 30.7, "PBEsol": 32.9, "LDA": 31.3, "HSE06": 38.2, "methods_agree_on_the_sign": "yes among these, but the wurtzite phase isn't kept in r²SCAN"}, "the wurtzite phase's gap, in eV": {"r²SCAN+rVV10": -0.48, "PBEsol": -0.44, "LDA": -0.53, "HSE06": -0.53, "methods_agree_on_the_sign": "yes among these, but the wurtzite phase isn't kept in r²SCAN"}, "the wurtzite phase's last filled and first empty levels, in eV": {"HSE06": [0.39, -0.14]}}, "phases": {"wurtzite": {"search": "PET-MAD relaxed 243 starts, of which 215 kept this phase, and r²SCAN+rVV10 refined 15.", "r²SCAN+rVV10": {"a_A": 3.271, "c_A": 5.176, "c_over_a": 1.582, "mean_u": 0.3946, "least_and_most_buckling_of_a_column_A": [-0.15, 0.72], "volume_per_cation_site_A3": 23.99, "by_element": {"Ga": {"coordination": 4.0, "bond_A": 1.949, "bader_charge_e": 1.66}, "Zr": {"coordination": 4.0, "bond_A": 2.081, "bader_charge_e": 2.32}, "N": {"coordination": 3.7, "bond_A": 1.968, "bader_charge_e": -1.68}}}, "PBEsol": {"a_A": 3.274, "c_A": 5.18}, "LDA": {"a_A": 3.245, "c_A": 5.137}, "gap_eV": {"r²SCAN+rVV10": 1.89, "PBEsol": 1.45, "LDA": 1.6, "HSE06": 2.73}, "lowest_sites_found": [{"what": "cation vacancy", "bonded_sites": ["N", "N", "N", "N"], "nearest_dopant_A": 3.2, "nearest_vacancy_A": 3.2}, {"what": "cation vacancy", "bonded_sites": ["N", "N", "N", "N"], "nearest_dopant_A": 3.2, "nearest_vacancy_A": 3.2}, {"what": "cation vacancy", "bonded_sites": ["N", "N", "N", "N"], "nearest_dopant_A": 3.2, "nearest_vacancy_A": 5.6}]}, "layered hexagonal (held flat)": {"r²SCAN+rVV10": {"a_A": 3.375, "c_A": 4.736, "c_over_a": 1.403, "mean_u": 0.5, "least_and_most_buckling_of_a_column_A": [0.0, 0.0], "volume_per_cation_site_A3": 23.36, "by_element": {"Ga": {"coordination": 3.6, "bond_A": 1.952, "bader_charge_e": 1.68}, "Zr": {"coordination": 4.2, "bond_A": 2.089, "bader_charge_e": 2.33}, "N": {"coordination": 3.5, "bond_A": 1.978, "bader_charge_e": -1.7}}}, "r²SCAN": {"a_A": 3.377, "c_A": 4.772}, "PBEsol": {"a_A": 3.38, "c_A": 4.727}, "LDA": {"a_A": 3.352, "c_A": 4.679}, "gap_eV": {"r²SCAN+rVV10": 1.95, "r²SCAN": 1.94, "PBEsol": 1.51, "LDA": 1.69, "HSE06": 2.73}, "last_filled_and_first_empty_levels'_shifts_from_the_wurtzite_phase_eV": {"HSE06": [-0.05, -0.05]}}, "rock salt": {"search": "PET-MAD relaxed 243 starts, of which 217 kept this phase, and r²SCAN+rVV10 refined 9.", "r²SCAN+rVV10": {"a_A": 4.321, "volume_per_cation_site_A3": 20.17, "by_element": {"Ga": {"coordination": 5.3, "bond_A": 2.09, "bader_charge_e": 1.71}, "Zr": {"coordination": 5.7, "bond_A": 2.186, "bader_charge_e": 2.4}, "N": {"coordination": 5.1, "bond_A": 2.114, "bader_charge_e": -1.73}}}, "r²SCAN": {"a_A": 4.336}, "PBEsol": {"a_A": 4.324}, "LDA": {"a_A": 4.288}, "gap_eV": {"r²SCAN+rVV10": 2.25, "r²SCAN": 2.3, "PBEsol": 1.78, "LDA": 1.83, "HSE06": 2.96}, "last_filled_and_first_empty_levels'_shifts_from_the_wurtzite_phase_eV": {"HSE06": [-0.29, -0.07]}, "lowest_sites_found": [{"what": "cation vacancy", "bonded_sites": ["N", "N", "N", "N", "N", "N"], "nearest_dopant_A": 3.1, "nearest_vacancy_A": 3.1}, {"what": "cation vacancy", "bonded_sites": ["N", "N", "N", "N", "N", "N"], "nearest_dopant_A": 3.1, "nearest_vacancy_A": 3.1}, {"what": "cation vacancy", "bonded_sites": ["N", "N", "N", "N", "N", "N"], "nearest_dopant_A": 3.1, "nearest_vacancy_A": 3.1}]}, "zinc blende": {"search": "PET-MAD relaxed 211 starts, of which 211 kept this phase, and r²SCAN+rVV10 refined 7.", "r²SCAN+rVV10": {"a_A": 4.56, "volume_per_cation_site_A3": 23.7, "by_element": {"Ga": {"coordination": 4.0, "bond_A": 1.949, "bader_charge_e": 1.63}, "Zr": {"coordination": 4.0, "bond_A": 2.085, "bader_charge_e": 2.32}, "N": {"coordination": 3.6, "bond_A": 1.968, "bader_charge_e": -1.66}}}, "r²SCAN": {"a_A": 4.571}, "PBEsol": {"a_A": 4.563}, "LDA": {"a_A": 4.523}, "gap_eV": {"r²SCAN+rVV10": 1.78, "r²SCAN": 1.76, "PBEsol": 1.35, "LDA": 1.51, "HSE06": 2.59}, "last_filled_and_first_empty_levels'_shifts_from_the_wurtzite_phase_eV": {"HSE06": [0.07, -0.06]}, "lowest_sites_found": [{"what": "cation vacancy", "bonded_sites": ["N", "N", "N", "N"], "nearest_dopant_A": 3.2, "nearest_vacancy_A": 3.2}, {"what": "cation vacancy", "bonded_sites": ["N", "N", "N", "N"], "nearest_dopant_A": 3.2, "nearest_vacancy_A": 3.2}, {"what": "cation vacancy", "bonded_sites": ["N", "N", "N", "N"], "nearest_dopant_A": 3.2, "nearest_vacancy_A": 3.2}]}}, "r²SCAN+rVV10_structure_of_the_wurtzite_phase": {"cell_A": [[9.814, 0.0, 0.0], [0.0, 11.332, 0.0], [0.0, 0.0, 10.353]], "fractional_positions": {"Ga": "0.0002 0.0036 0.0045; 0.1627 0.2571 0.9995; 0.9995 0.1629 0.2524; 0.1599 0.4110 0.2522; 0.9963 0.9990 0.5059; 0.1601 0.2477 0.5062; 0.9991 0.1670 0.7547; 0.1602 0.4113 0.7572; 0.0078 0.5006 0.9990; 0.1514 0.7601 0.9994; 0.9999 0.6679 0.2557; 0.1499 0.9147 0.2560; 0.9969 0.4979 0.5090; 0.1636 0.7469 0.5030; 0.9952 0.6651 0.7523; 0.1653 0.9222 0.7506; 0.4991 0.2621 0.0023; 0.3298 0.1830 0.2517; 0.5088 0.2449 0.5023; 0.3281 0.1584 0.7505; 0.5050 0.7550 0.9967; 0.5015 0.7504 0.5077; 0.4980 0.9208 0.7402; 0.8362 0.2524 0.9996; 0.6613 0.1565 0.2506; 0.6747 0.9976 0.5047; 0.8342 0.2468 0.5047; 0.6714 0.1644 0.7524; 0.8393 0.4173 0.7613; 0.6627 0.4996 0.9980; 0.8393 0.7478 0.0028; 0.8377 0.9189 0.2564; 0.6783 0.5014 0.5128; 0.8368 0.7509 0.5069; 0.6753 0.6713 0.7563; 0.8399 0.9157 0.7520", "Zr": "0.3377 0.0081 0.0303; 0.3405 0.9963 0.4545; 0.5005 0.4104 0.7316; 0.3285 0.6533 0.1927; 0.3374 0.4953 0.4556; 0.3266 0.6624 0.7680; 0.6738 0.0026 0.0017; 0.8317 0.4144 0.2460; 0.6644 0.6736 0.2522", "N": "0.9973 0.0018 0.1925; 0.1585 0.2507 0.1901; 0.9983 0.1620 0.4428; 0.1448 0.4063 0.4445; 0.9996 0.0025 0.6938; 0.1646 0.2456 0.6929; 0.9976 0.1650 0.9427; 0.1521 0.4106 0.9374; 0.0082 0.5070 0.1897; 0.1493 0.7574 0.1885; 0.9981 0.6625 0.4453; 0.1502 0.9079 0.4449; 0.9989 0.5007 0.6952; 0.1574 0.7543 0.6954; 0.9992 0.6660 0.9400; 0.1647 0.9237 0.9438; 0.3101 0.0073 0.2285; 0.4977 0.2077 0.1726; 0.3349 0.1839 0.4411; 0.5172 0.4123 0.4980; 0.3285 0.9969 0.6838; 0.4994 0.2278 0.6921; 0.3288 0.1727 0.9398; 0.5205 0.4116 0.9255; 0.3298 0.4877 0.2535; 0.5006 0.7500 0.1802; 0.3346 0.6802 0.4404; 0.5157 0.9120 0.4681; 0.3167 0.4979 0.6862; 0.5041 0.7481 0.7014; 0.3254 0.6802 0.9671; 0.4956 0.9174 0.9356; 0.6880 0.9996 0.1904; 0.8325 0.2396 0.1895; 0.6711 0.1624 0.4421; 0.8337 0.4145 0.4483; 0.6741 0.9984 0.6990; 0.8342 0.2520 0.6935; 0.6720 0.1759 0.9380; 0.8364 0.4196 0.9506; 0.6756 0.5084 0.1830; 0.8444 0.7562 0.1913; 0.6689 0.6658 0.4557; 0.8367 0.9137 0.4457; 0.6847 0.5090 0.7005; 0.8367 0.7527 0.6938; 0.6705 0.6706 0.9444; 0.8473 0.9099 0.9398"}}, "notes_on_the_results": {"doubts": ["In r²SCAN, the wurtzite phase had 1 of its 24 columns turn over. It ended with a mean buckling of 0.55 Å, 0 columns flat, and its atoms 0.12 Å rms sideways from their sites."]}, "run_times": ["one phase's search with PET-MAD, and its r²SCAN+rVV10 relaxations in our DFT code, 6 runs (93 atoms): 359 to 3,190 s each on 8 vCPUs (AMD EPYC).", "one route's r²SCAN+rVV10 relaxations and elastic bands in our DFT code, with starts and steps from PET-MAD (93 atoms): 1,103 s on 8 vCPUs (AMD EPYC).", "r²SCAN+rVV10 single points in our DFT code, with a search for lower electronic states and Bader charges (93 atoms): 470 s on 16 vCPUs (AMD EPYC).", "the phases, bands and saddle relaxed again in r²SCAN, in our DFT code, with steps from PET-MAD (93 atoms): 220 s on 8 vCPUs (AMD EPYC).", "r²SCAN single points in our DFT code, with a search for lower electronic states (93 atoms): 115 s on 16 vCPUs (AMD EPYC).", "the phases, bands and saddle relaxed again in PBEsol, in our DFT code, with steps from PET-MAD (93 atoms): 803 s on 8 vCPUs (AMD EPYC).", "PBEsol single points in our DFT code, with a search for lower electronic states (93 atoms): 75 s on 16 vCPUs (AMD EPYC).", "the phases, bands and saddle relaxed again in LDA, in our DFT code, with steps from PET-MAD (93 atoms): 765 s on 8 vCPUs (AMD EPYC).", "LDA single points in our DFT code, with a search for lower electronic states (93 atoms): 70 s on 16 vCPUs (AMD EPYC).", "HSE06 single points in our DFT code, with a search for lower electronic states (93 atoms): 44 s on one H200."]}